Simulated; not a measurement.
{"formula": "Ba2MoN3", "space_group": "Cmce", "property": "orbital make-up of the electronic states", "method": {"name": "r²SCAN, with Löwdin's projections of the states", "program": "our DFT code", "known_error": "In our tests on 61 crystals, our DFT code and VASP agreed within 0.05 eV on a centre and 1 point on a share nine times in ten, but another choice of orbitals often changes a share by 10 to 60% of itself, and typically moves a centre by 0.1 eV, or by 0.3 for an early metal's d and 0.7 for a metal's p."}, "notes": ["Our DFT code projects the states on free atoms' orbitals, made orthogonal by Löwdin's method, and our own script averages over energy, so counts and shares are approximate.", "A shell's centre is the mean energy of the middle 80% of its filled states, over all its element's atoms, and its marks are the means around their 10% and 90% points. Its count includes its share of the bonds, so a formally empty shell has one too.", "What a shell has below the lowest energy that is counted, as in the 2s bands of N, O and F, is left out, so its count can be short.", "Energies are from the Fermi level, and states are counted down to −12 eV, or −17 for Ba 5p. A shell may have gaps between its marks, so its centre is a mean and needn't be a level. Weight in a distant band can pull a mark far out, and the centre too.", "Densities of states are of both spins, and are converged to about 5%, except beside narrow peaks and in dips. Those at the Fermi level are averaged over about 0.1 eV, so beside a steep edge they take in its tail.", "The rest of the states lies in shells that aren't named, such as most elements' outer s, or in no orbital, as between the atoms. Most metals' empty p shells aren't projected on, so their neighbours' counts and shares take in part of that weight.", "The empty d shell of Ba is projected on for the shares, and not for the counts.", "The d shell of Ba is wide enough to take in part of the neighbours' states, so its weight at the Fermi level can be too high.", "These states are calculated without spin–orbit coupling, which would split Ba 5p."], "structure": {"cell": {"a": 6.05, "b": 11.759, "c": 13.282}, "sites": [["Ba", "8f", 0, 0.0644, 0.1349], ["Ba", "8f", 0, 0.1399, 0.5853], ["Mo", "8f", 0, 0.2409, 0.3379], ["N", "8e", 0.25, 0.2682, 0.25], ["N", "8f", 0, 0.0904, 0.3759], ["N", "8f", 0, 0.1577, 0.946]], "relaxed_in": "r²SCAN", "starting_structure": "a calculated one from the Materials Project"}, "values": {"filled_shells": {"Ba 5p": {"electrons_per_atom": 5.9, "centre_eV": -14.26, "lower_mark_eV": -15.7, "upper_mark_eV": -13.3}, "Mo 4d": {"electrons_per_atom": 4.1, "centre_eV": -5.19, "lower_mark_eV": -6.4, "upper_mark_eV": -1.8}, "N 2p": {"electrons_per_atom": 4.3, "centre_eV": -4.22, "lower_mark_eV": -6.1, "upper_mark_eV": -2.9}}, "states_at_the_fermi_level_per_eV_per_atom": 0.37, "mean_states_per_eV_per_atom_in_ranges_from_the_fermi_level": {"−1.5 to 0 eV": 0.11, "−0.3 to 0 eV": 0.28, "0 to 0.3 eV": 0.51, "0 to 1.5 eV": 0.53}, "shares_at_the_fermi_level_percent": {"Ba 5d": 40, "Mo 4d": 37, "N 2p": 18, "the rest": 5}, "states_at_the_fermi_level_per_eV_per_atom_of_its_element": {"Ba 5d": 0.45, "Mo 4d": 0.83, "N 2p": 0.14}}, "ground_state": {"method": "r²SCAN", "program": "our DFT code", "energy_above_hull_meV_per_atom": 32, "magnetic_order": "none"}, "notes_on_the_results": {"notes": ["Within 1.5 eV of the Fermi level the density of states, per eV and atom and averaged over about 0.1 eV, is highest (0.64) at +1.25 eV. Unaveraged, it is under 0.002, as in a gap or a very light band, from about −2.68 to −1.03 eV."]}, "run_times": {"this_property": ["Our DFT code, r²SCAN single point with density of states, 2 runs (24 atoms, 147 k-points, 720-point k-mesh for the density of states): 66 to 79 s each on 16 vCPUs (AMD EPYC).", "Of these, the runs added for the analysis of the shells (methods run: r²SCAN) used 21 vCPU-minutes.", "Of these, the runs added for the analysis of the Fermi level (methods run: r²SCAN) used 18 vCPU-minutes.", "A calculation may also rest on runs that weren't added for it."]}}